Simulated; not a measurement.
{"reaction": "Zn(OEt)2 → Zn(OH)(OEt) + C2H4", "what": "Loss of an alkene from OEt in diethoxozinc, in the gas", "ligands": {"OEt": "ethoxo", "OH": "hydroxo"}, "about": "Each species is calculated as one uncharged molecule in vacuum, in its lowest form found, whatever its form in a real solid, liquid or vapour. Molecules are chosen to fill series, and some have never been made.", "series": ["Loss of an alkene from OEt in M(OEt)2, in the gas", "Loss of an alkene from X in ZnX2, in the gas", "Loss of an alkene from OEt in Zn(OEt)Z, in the gas"], "method": {"program": "The DFT code, in Gaussian basis sets, with all electrons and scalar relativity (X2C).", "structures": "Shapes, conformers and spins were searched with the learned potential OrbMol-v2. The lowest few of each spin were then relaxed in PBE0-D3(BJ), which also gave the harmonic vibrations. That used x2c-TZVPPall on C and H, and the energies' basis on other atoms.", "energies": "Single points on those structures, each with a search for lower electronic states, in x2c-TZVPPall (quadruple zeta from K on) with added diffuse functions, and with no counterpoise correction. Open shells are unrestricted, and so is a singlet where that lowers it. Each species has the spin that is lowest in ωB97M-V, which is the main method. ωB97M(2) is a double hybrid.", "CCSD(T)": "On restricted Hartree–Fock orbitals, in x2c-TZVPPall, plus MP2's change on going to x2c-QZVPPall with added diffuse functions. Hf to Hg instead have cc-pwCVTZ-PP and cc-pwCVQZ-PP, with core potentials. The valence is correlated, with any shells just under it, and the rest is frozen. It isn't extrapolated to a complete basis.", "thermal_terms": "An ideal gas at 1 bar, of rigid rotors with PBE0-D3(BJ)'s unscaled harmonic vibrations. The entropy of modes under about 100 cm⁻¹ is damped by Grimme's formula. Only one conformer counts, so entropies and free energies of floppy molecules are rough. All the methods share these terms, and the spin–orbit shift.", "charges_and_bond_orders": "Intrinsic charges and spin populations come from the DFT code's own form of intrinsic atomic orbitals, and bond orders are Wiberg–Mayer indices in similar orbitals.", "spin_orbit_coupling": "Only degenerate radicals' first-order lowering is counted, from their PBE0 orbitals, or for a free atom from the DFT code's built-in PBE atom."}, "check_against_measurements": "This kind of step is unchecked, as the check had no such case. On 16 measured enthalpies of reductive elimination (of H2, CH4, SiH4 or a halogen, mostly from groups 13 and 14), ωB97M-V is off by a mean of 11 kJ/mol (3.7%), and passes the marks that were set beforehand.", "check_of_the_search": "Of 139 random reactions that were searched again, with 2.5 times the effort and other random starts, 0 of 263 species and 2 of 32 saddles came out over 4 kJ/mol lower. The largest fall in a barrier was 41 kJ/mol (13%). The reaction enthalpies moved by a mean of 0.1 kJ/mol (0.04%). That leaves out 1 whose repeat hadn't ended.", "products_less_reactants": {"enthalpy_at_298_K_kJ_per_mol": {"ωB97M-V": 49.1, "PBE0-D3(BJ)": 62.8, "r²SCAN-D4": 57.8, "ωB97M(2)": 50.9, "CCSD(T)": 47.7}, "agreement": "The 5 values agree on its sign. They span 15 kJ/mol, or 31% of ωB97M-V's.", "its_parts_kJ_per_mol": {"ωB97M-V electronic energy": 60.6, "spin–orbit shift": 0.0, "PBE0-D3(BJ) zero-point energy": -15.0, "heating to 298 K": 3.5}, "PBE0-D3(BJ)_entropy_at_298_K_J_per_mol_K": 166, "ωB97M-V_Gibbs_energy_at_1_bar_kJ_per_mol": {"298 K": 0, "500 K": -36, "700 K": -73}, "D3(BJ)_dispersion's_part_of_PBE0's_value_kJ_per_mol": 8.1}, "barrier": {"path": "One step, in the reactant's spin, in which a hydrogen moves from the alkyl group's second carbon to the ligand's donor atom, whose bond to that group breaks. No other mechanism was searched, and one may be faster.", "search": "It's the lowest found in 40 tries with the learned potential OrbMol-v2, refined in PBE0-D3(BJ). Only the potential's own saddle, which lies close by, was followed downhill to both sides.", "check_against_measurements": "This kind of step is unchecked, as the check had no such case. A check on 9 measured activation energies (of β-hydride elimination from alkyls of B, Al and Ga, and of the decay of SiH4, Si2H6 and GeH4) missed its marks, as only 5 gave a saddle in PBE0. With ωB97M-V added for such saddles, 9 of the same cases give one, and ωB97M-V is off by a mean of 10 kJ/mol (6.3%), and most on Si2H6, whose saddle lies under its products. Its changes between like molecules are 83% off, and too few are clear for a verdict.", "from_the_separate_reactants_to_the_saddle_without_tunnelling": {"enthalpy_at_298_K_kJ_per_mol": {"ωB97M-V": 251.1, "PBE0-D3(BJ)": 244.1, "r²SCAN-D4": 233.2, "ωB97M(2)": 251.9, "CCSD(T)": 253.6}, "agreement": "The 5 values agree on its sign. They span 20 kJ/mol, or 8% of ωB97M-V's.", "its_parts_kJ_per_mol": {"ωB97M-V electronic energy": 271.6, "spin–orbit shift": 0.0, "PBE0-D3(BJ) zero-point energy": -21.1, "heating to 298 K": 0.7}, "PBE0-D3(BJ)_entropy_at_298_K_J_per_mol_K": 11, "ωB97M-V_Gibbs_energy_at_1_bar_kJ_per_mol": {"298 K": 248, "500 K": 246, "700 K": 243}, "D3(BJ)_dispersion's_part_of_PBE0's_value_kJ_per_mol": 1.9}, "saddle_in_PBE0-D3(BJ)": {"imaginary_wavenumber_cm⁻¹": 1588, "breaking": [{"bond": "C–H", "length_Å": 1.532, "order": 0.35}, {"bond": "O–C", "length_Å": 1.711, "order": 0.59}], "forming": [{"bond": "O–H", "length_Å": 1.151, "order": 0.47}], "moving_hydrogen's_intrinsic_charge_e": 0.34, "centre's_intrinsic_charge_e": 1.37, "atoms_Å": "Zn 0.000 0.000 0.000; C 2.862 -0.666 -0.947; C 2.742 -0.245 0.503; O 1.516 0.357 0.820; H 2.113 -1.428 -1.194; H 2.716 0.190 -1.610; H 3.844 -1.096 -1.157; H 3.533 0.478 0.736; H 2.910 -1.117 1.150; C -3.874 -0.200 -1.258; C -2.783 0.644 -1.609; O -1.616 -0.236 -0.719; H -2.631 -0.754 -0.554; H -4.599 0.168 -0.543; H -4.251 -0.888 -2.006; H -2.709 1.631 -1.162; H -2.363 0.589 -2.608"}}, "rates": {"method": "Transition-state theory for this one path, with no tunnelling or recrossing. It's capped where the step or its reverse would outrun the collisions of hard spheres 5 Å across. It's the forward rate alone, in the high-pressure limit, so a small molecule at a reactor's pressure can be far slower, and a surface far faster. The rates aren't checked against measurements, and an error of 10 kJ/mol changes one 8-fold at 300 °C. The methods share their entropies, whose error can be tenfold too, and isn't in the spread.", "200 °C": {"log10_of_the_rate_per_s": {"ωB97M-V": -14.2, "PBE0-D3(BJ)": -13.4, "r²SCAN-D4": -12.2, "ωB97M(2)": -14.2, "CCSD(T)": -14.4}, "spread_across_methods_in_powers_of_ten": 2.3, "in_ωB97M-V": {"set_by": "the saddle", "ΔH_kJ_per_mol": 252, "log10_of_the_prefactor_of_exp(−ΔH/RT)_per_s": 13.7}}, "300 °C": {"log10_of_the_rate_per_s": {"ωB97M-V": -9.2, "PBE0-D3(BJ)": -8.6, "r²SCAN-D4": -7.6, "ωB97M(2)": -9.3, "CCSD(T)": -9.4}, "spread_across_methods_in_powers_of_ten": 1.9, "in_ωB97M-V": {"set_by": "the saddle", "ΔH_kJ_per_mol": 253, "log10_of_the_prefactor_of_exp(−ΔH/RT)_per_s": 13.8}}, "400 °C": {"log10_of_the_rate_per_s": {"ωB97M-V": -5.7, "PBE0-D3(BJ)": -5.2, "r²SCAN-D4": -4.3, "ωB97M(2)": -5.8, "CCSD(T)": -5.9}, "spread_across_methods_in_powers_of_ten": 1.6, "in_ωB97M-V": {"set_by": "the saddle", "ΔH_kJ_per_mol": 253, "log10_of_the_prefactor_of_exp(−ΔH/RT)_per_s": 13.9}}}, "species": [{"species": "Zn(OEt)2", "name": "diethoxozinc", "formula": "C4H10O2Zn", "spin": "singlet", "starts_relaxed": {"by the learned potential": 36, "by DFT, until clearly higher": 3}, "in_PBE0-D3(BJ)": {"bonds_to_the_centre": [{"ligand": "OEt", "count": 2, "distances_Å": {"Zn–O": 1.757}, "bond_order": 0.48, "relaxed_force_constant_N_per_m": 357, "ligand's_intrinsic_charge_e": -0.71}], "angles_degrees": {"O–Zn–O": [174]}, "centre's_charge_e": {"intrinsic": 1.42, "Bader": 1.22}, "dipole_moment_D": 1.78, "highest_filled_level_eV": -7.35, "orbital_gap_eV": 6.69, "zero_point_energy_kJ_per_mol": 366.5, "entropy_at_298_K_J_per_mol_K": 418, "strongest_harmonic_infrared_bands_[cm⁻¹,km/mol]": [[1161, 296], [1173, 72], [2989, 187], [3031, 80], [3093, 90]], "atoms_Å": "Zn 0.000 0.000 0.000; C 2.891 -0.683 -0.838; C 2.321 -1.507 0.297; O 0.924 -1.439 0.401; H 2.454 -0.987 -1.793; H 2.685 0.383 -0.688; H 3.975 -0.797 -0.907; H 2.787 -1.196 1.243; H 2.586 -2.561 0.147; C -0.637 1.438 -2.656; C -1.550 1.766 -1.493; O -1.026 1.405 -0.243; H -0.476 0.356 -2.733; H -1.066 1.770 -3.605; H 0.335 1.923 -2.533; H -2.524 1.283 -1.649; H -1.734 2.847 -1.471"}}, {"species": "Zn(OH)(OEt)", "name": "ethoxo(hydroxo)zinc", "formula": "C2H6O2Zn", "spin": "singlet", "starts_relaxed": {"by the learned potential": 40, "by DFT, until clearly higher": 2}, "in_PBE0-D3(BJ)": {"bonds_to_the_centre": [{"ligand": "OH", "count": 1, "distances_Å": {"Zn–O": 1.756}, "bond_order": 0.51, "relaxed_force_constant_N_per_m": 373, "ligand's_intrinsic_charge_e": -0.71}, {"ligand": "OEt", "count": 1, "distances_Å": {"Zn–O": 1.755}, "bond_order": 0.48, "relaxed_force_constant_N_per_m": 360, "ligand's_intrinsic_charge_e": -0.71}], "angles_degrees": {"O–Zn–O": [174]}, "centre's_charge_e": {"intrinsic": 1.42, "Bader": 1.22}, "dipole_moment_D": 1.65, "highest_filled_level_eV": -7.48, "orbital_gap_eV": 6.47, "zero_point_energy_kJ_per_mol": 217.3, "entropy_at_298_K_J_per_mol_K": 365, "strongest_harmonic_infrared_bands_[cm⁻¹,km/mol]": [[738, 114], [805, 50], [1162, 154], [2989, 86], [3923, 60]], "atoms_Å": "Zn 0.000 0.000 0.000; O 0.477 -0.758 -1.510; H 1.212 -0.334 -1.953; C -0.066 -1.102 2.909; C -0.289 0.386 2.744; O -0.648 0.763 1.441; H 0.174 -1.357 3.944; H -0.959 -1.661 2.618; H 0.772 -1.443 2.288; H 0.612 0.928 3.064; H -1.101 0.705 3.408"}}, {"species": "C2H4", "name": "ethylene", "formula": "C2H4", "smiles": "C=C", "spin": "singlet"}], "run_times": ["search over shapes, conformers and spins, with the learned potential OrbMol-v2, 3 runs (6 to 17 atoms): 14 to 85 s each on 4 vCPUs (AMD EPYC).", "PBE0-D3(BJ) relaxations and vibrations, in the DFT code (17 atoms): 247 s on 8 vCPUs (AMD EPYC).", "single points in four functionals, with PBE0's charges and bond orders, in the DFT code, 2 runs (17 atoms): 101 to 104 s each on 8 vCPUs (AMD EPYC).", "PBE0-D3(BJ) relaxations and vibrations, in the DFT code, 2 runs (6 to 11 atoms): 10 to 132 s each on 4 vCPUs (AMD EPYC).", "single points in four functionals, with PBE0's charges and bond orders, in the DFT code, 2 runs (6 to 11 atoms): 17 to 72 s each on 4 vCPUs (AMD EPYC).", "CCSD(T) in a triple-zeta basis, and MP2 in a quadruple-zeta one, in the DFT code, 3 runs (11 to 17 atoms): 58 to 390 s each on 16 vCPUs (AMD EPYC).", "CCSD(T) in a triple-zeta basis, and MP2 in a quadruple-zeta one, in the DFT code (6 atoms): 5 s on 4 vCPUs (AMD EPYC).", "search for the saddle point, with the learned potential OrbMol-v2 (17 atoms): 377 s on 4 vCPUs (AMD EPYC).", "PBE0-D3(BJ) saddle search and vibrations, in the DFT code (17 atoms): 107 s on 8 vCPUs (AMD EPYC)."]}